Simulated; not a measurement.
{"property": "adsorption energy", "adsorbate": "ClF3", "adsorbate_name": "chlorine trifluoride", "adsorbate_formula": "ClF3", "surface": "bare Pt(111)", "series": ["Adsorption of fluorinating gases on bare Pt(111), changing the gas", "Adsorption of the compounds MF3 on bare Pt(111), changing the central atom M", "Adsorption of ClF3 on the close-packed faces of bare metals, changing the metal"], "definition": "The energy of the slab with one adsorbate, less those of the relaxed clean slab and the free adsorbate, so that a negative one means binding. It has no zero-point, thermal or spin–orbit term.", "method": "Plane-wave PAW DFT, with a dipole correction and Gaussian smearing of 0.2 eV, extrapolated to none. r²SCAN+rVV10 relaxed the slabs at a cutoff of 570 eV with a Γ-centred 3×3 mesh. rev-vdW-DF2 and vdW-DF2 each relaxed the lowest structure and its references again, with no search of its own (so a looser form may be lower in it) and with the slab scaled to its own lattice, at 510 eV (570 for vdW-DF2). The free adsorbate is in a box, at Γ with 0.01 eV of smearing. The DFT code's cutoffs are the middle of a smooth edge, and its single points have its search for lower electronic states. The slab's runs have no spin.", "slab": "The slab was cut from the bulk crystal, with 4 atomic layers. The lowest 2 are held at the bulk's places. Its cell has 64 Pt, and one adsorbate on one side, which is 0.94 per nm².", "search": "The learned potential PET-MAD with D3 and another learned potential proposed poses from 208 starts and 48 further moves. DFT took a few steps in 11 trials, and went on to relax 5. The search was for the whole molecule, and didn't look for its reactions, whose products may lie much lower. Whichever whole structure was lowest was relaxed further, with a tolerance of 0.005 eV/Å, and 1 that then reacted was dropped, with any similar ones. Starts were put in contact, so a barrier may lie between the gas and a structure here.", "known_errors": "Against 21 measured energies of atoms, CH₃, CO and NO on late transition metals, most at a higher coverage than ours, r²SCAN+rVV10 failed our check. It missed them by 0.55 eV on average (23% of their mean), always binding too strongly, and changes between like cases by 0.14 eV (38%). The other methods' errors in the energies were 20% in rev-vdW-DF2, 8% in vdW-DF2 and 8% in RPBE. For CO and NO alone r²SCAN+rVV10's error was 51%, and it put CO on another site on 4 of 5 metals where it is measured on top. None of those adsorbates had Cl or F. Against the RPA on its own structures, on Cu, Ru, Mo and TiN, r²SCAN+rVV10 bound molecules more strongly by 0.42 eV on average (44%, in 38 cases), and atoms and radicals by 0.45 eV (12%, in 17). rev-vdW-DF2 did so by 21% and 13%. In 70 random cases, two searches that were at least as thorough as this one differed by over 0.05 eV in five (by up to 1.2 eV, or about 50%), and in a sixth only one of them found a minimum with the molecule whole. So a lower structure is missed in a few per cent or more. In 25 cases, 1.3 to 2 times the area moved the energy by 0.02 eV on average (1%), and 0.19 at most. On ten metallic faces two more held layers moved CO's and O's energies by 0.06 eV on average (2%), and by 0.13 at most.", "notes": ["The energies here count from the unsheared slab, with the crystal's own stacking."], "outcome": "Each start reacted when DFT relaxed it, or ended in or near a structure that reacted when it was relaxed further, so there is no value for the whole adsorbate. The rest is for the lowest product of those starts or of the same at other sites, which needn't be the lowest that there is.", "energy_of_that_product_eV": {"r²SCAN+rVV10": -3.5, "rev-vdW-DF2": -3.0, "vdW-DF2": -3.33}, "agreement": "The 3 functionals agree on the sign. They span 0.50 eV, or 14% of r²SCAN+rVV10's value.", "in_r²SCAN+rVV10": {"geometry": {"about": "A bond here is a distance within 0.4 Å of the sum of two covalent radii, or 0.3 Å with H.", "binding": "It is split into ClF (bonded to the surface's Pt) and 2 × F (bonded to the surface's Pt). Within the adsorbate 2 Cl–F bonds opened.", "bonds_to_the_surface": {"adsorbate Cl (which had bonds to 3 F) to surface Pt": {"ang": [2.33], "bond_index_ICOBI": [0.38]}, "adsorbate F (which had bonds to 1 Cl) to surface Pt": {"ang": [1.95, 2.03], "bond_index_ICOBI": [0.43, 0.3]}}, "height_of_its_lowest_F_over_the_outermost_Pt_ang": 2.0, "its_most_changed_bonds_free_and_adsorbed_ang": {"Cl–F": [[1.614, 1.692]]}, "largest_move_in_the_slab_but_for_H_ang": {"Pt": 0.09}, "shortest_distance_to_its_periodic_images_ang": 7.3}, "rVV10's_term_within_the_whole_eV": -0.37, "bader_charges_e": {"net_on_the_adsorbate's_atoms": -1.08, "at_its_closest_bonds_before_and_after": {"adsorbate Cl (which had bonds to 3 F)": [1.31, 0.47], "adsorbate F (which had bonds to 1 Cl)": [-0.47, -0.56], "surface Pt": [-0.05, 0.1]}}, "dipole_of_the_free_adsorbate_debye": 0.57, "work_function_clean_and_covered_eV": [5.82, 6.32], "d_band_centre_of_the_clean_site_from_the_fermi_level_eV": {"Pt": -2.36}, "other_relaxed_structures": [{"binding": "It is split into ClF (bonded to the surface's Pt) and 2 × F (bonded to the surface's Pt). Within the adsorbate 2 Cl–F bonds opened.", "energy_from_the_same_zero_eV": -3.28}], "structure": {"about": "In Å, from the slab's nearest atom, with z along the outward normal.", "cell_ang": [[11.102, 0.0, 0.0], [-5.551, 9.615, 0.0], [0.0, 0.0, 28.0]], "adsorbate": ["Cl -3.07 -0.14 2.33", "F 0.03 -0.06 1.95", "F -2.40 1.34 2.80", "F -4.05 -2.08 1.98"], "nearest_atoms_of_the_slab": ["Pt 0.00 0.00 0.00", "Pt -4.21 -2.45 -0.02", "Pt -2.83 0.01 0.01", "Pt -1.43 2.45 -0.06", "Pt -5.64 0.03 -0.09", "Pt 1.37 -2.43 -0.07", "Pt 2.76 0.01 -0.07", "Pt -1.39 -2.45 -0.10", "Pt 1.36 2.42 -0.06", "Pt -4.22 2.44 -0.07", "Pt -7.00 -2.41 -0.07", "Pt -2.79 -4.84 -0.05", "Pt -5.60 -4.83 -0.05"]}}, "as_the_other_functionals_relaxed_it": {"rev-vdW-DF2": {"lattice_longer_by_percent": 0.7, "bond_from_its_Cl_to_Pt_ang": 2.36}, "vdW-DF2": {"lattice_longer_by_percent": 4.9, "bond_from_its_F_to_Pt_ang": 2.01}}, "orbital_levels_from_the_vacuum_eV": {"about": "An empty level within 1.2 eV of the vacuum is left out.", "r²SCAN+rVV10": {"free_adsorbate": {"highest_filled": -8.42, "lowest_empty": -4.98}}}, "runs_below": "They are those on the slab with its adsorbate, and any that ran out of memory. The references' had like inputs, and are left out with their warnings. The first steps were stopped after six on purpose, which the DFT code can call a failure.", "run_times": ["relaxations with a learned potential, and not DFT (68 atoms): 25 s on one shared H100.", "search for poses with the learned potential PET-MAD-S 1.6.0 and D3 (68 atoms): 895 s on 16 vCPUs (AMD EPYC).", "r²SCAN+rVV10 first steps from several poses in the DFT code, 3 runs (68 atoms): 964 to 2,564 s each on 8 vCPUs (AMD EPYC, Intel Xeon).", "r²SCAN+rVV10 relaxation, 6 runs (68 atoms): 292 to 981 s each on 8 vCPUs (AMD EPYC, Intel Xeon).", "r²SCAN+rVV10 forces at displaced structures, for vibrations, in the DFT code (68 atoms): 3,078 s on 8 vCPUs (AMD EPYC).", "r²SCAN+rVV10 single point, 4 runs (68 atoms): 338 to 2,213 s each on 8 vCPUs (AMD EPYC, Intel Xeon).", "rev-vdW-DF2 relaxation (68 atoms): 358 s on 8 vCPUs (Intel Xeon).", "rev-vdW-DF2 single point (68 atoms): 258 s on 8 vCPUs (Intel Xeon).", "vdW-DF2 relaxation (68 atoms): 1,145 s on 8 vCPUs (Intel Xeon).", "vdW-DF2 single point (68 atoms): 133 s on 16 vCPUs (Intel Xeon)."]}